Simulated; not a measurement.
{"formula": "SnSb2O6", "space_group": "P-31m", "property": "effective masses", "method": {"name": "r²SCAN without spin–orbit coupling or phonons, as the bare bands' conductivity masses, averaged over each edge's carriers at 300 K", "program": "The DFT code and BoltzTraP2 26.3.1", "known_error": "In our tests against HSE06 with spin–orbit coupling, r²SCAN's mean masses were 8% off for the electrons of 12 semiconductors and 13% off for the holes of nine, which were mostly too light."}, "notes": ["A carrier's mass is the harmonic mean over directions.", "The distance to the next band is the least at one k-point, among the states within 0.1 eV of the edge.", "Coordinates of k are in the reciprocal axes of the conventional cell.", "The remaining notes are on the crystal's structure and ground state.", "The gap in r²SCAN is typically 20 to 30% too narrow, by our tests."], "values": {"electron_mass_mₑ": 0.39, "electron_masses_by_direction_mₑ": {"in the ab plane": 0.4, "along c": 0.38}, "electron_density_of_states_mass_mₑ": 0.38, "effective_density_of_conduction_states_at_300_K_per_cm3": 5.9e+18, "conduction_bottom_at": "A", "distance_to_the_next_conduction_band_eV": 2.72, "hole_mass_mₑ": 0.65, "hole_masses_by_direction_mₑ": {"in the ab plane": 0.76, "along c": 0.5}, "hole_density_of_states_mass_mₑ": 1.0, "effective_density_of_valence_states_at_300_K_per_cm3": 2.6e+19, "valence_top_at": "near k = (0.33, 0.33, 0.18)", "distance_to_the_next_valence_band_eV": 2.26}, "structure": {"cell": {"a": 5.313, "c": 5.267}, "sites": [["Sn", "1a", 0, 0, 0], ["Sb", "2d", "1/3", "2/3", 0.5], ["O", "6k", 0.3753, 0, 0.2914]], "relaxed_in": "r²SCAN", "starting_structure": "a calculated one from the Alexandria database"}, "ground_state": {"method": "r²SCAN", "program": "dft", "energy_above_hull_meV_per_atom": 161, "magnetic_order": "none"}, "run_times": {"this_property": ["r²SCAN single point with band energies, 4 runs (9 atoms, 81 k-points): from 7 s (bands at 1 k-point) to 28 s (bands at 196 k-points) on 4 vCPUs (Intel Xeon), summing to 68 s.", "r²SCAN single point with band energies, 2 runs (9 atoms, 81 k-points, bands at 320 k-points): 6 to 15 s each on 16 vCPUs (Intel Xeon).", "BoltzTraP2, band interpolation and Boltzmann transport (9 atoms, 2 bands, 378 irreducible k-points): 7 s on 4 vCPUs (AMD EPYC).", "Together these used 11 vCPU-minutes."]}}